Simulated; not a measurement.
{"formula": "ReSi", "space_group": "P2_13", "property": "relaxed structure and ground state", "method": {"name": "r²SCAN", "program": "VASP 6.6.1", "in_general": "The crystal is relaxed with density functional theory in VASP, a plane-wave PAW code, using r²SCAN, a meta-GGA functional, with spin. DFT starts from a learned potential's guess (PET-MAD or PET-OMat) where that lies near the starting structure, and from the starting structure too where the guess goes far. A few collinear magnetic orders are tried wherever a moment survives, and the relaxation keeps the starting symmetry unless such an order lowers it. All this is at 0 K, for perfectly ordered crystals, without zero-point energy, spin–orbit coupling, a Hubbard U or long-range dispersion forces. VASP gives the energies, forces and stresses, and our own optimiser moves the atoms and the cell, with the stress corrected for the finite cutoff."}, "values": {"volume_Å3_per_atom": 13.54, "density_g_per_cm3": 13.14, "formation_energy_eV_per_atom": -0.285, "cohesive_energy_eV_per_atom": 6.31, "band_gap_eV": 0.0, "magnetic_order": "none"}, "structure": {"cell": {"a": 4.767}, "sites": [["Re", "4a", 0.1158, 0.1158, 0.1158], ["Si", "4a", 0.4054, 0.4054, 0.4054]], "relaxed_in": "r²SCAN", "starting_structure": "a measured one from the Crystallography Open Database", "before_relaxation": {"space_group": "P2_13", "cell": {"a": 4.775}, "sites": [["Re", "4a", 0.11, 0.11, 0.11], ["Si", "4a", 0.41, 0.41, 0.41]]}}, "measured": ["Measured at an unlisted temperature: a = 4.775 Å (McNees and Searcy, Journal of the American Chemical Society 77, 5290, 1955; COD 4124670). The relaxed volume is 0.5% smaller. In the measured cell, the relaxed fractional coordinates put every atom within 0.05 Å of its measured place."], "notes_on_the_results": {"notes": ["Relaxed ReSi: space group P2_13, 8 atoms in the primitive cell, 13.54 Å³ per atom, 13.14 g/cm³", "Neighbours: Re has 7 Si (1 at 2.39, 3 at 2.49 and 3 at 2.68 Å) and 6 Re at 2.92 Å. Si has 7 Re (1 at 2.39, 3 at 2.49 and 3 at 2.68 Å). The shortest Si–Si distance is 2.95 Å.", "Formation energy: −0.285 eV per atom, from hcp Re (space group P6_3/mmc) and Si (space group Fd-3m).", "Cohesive energy: 6.31 eV per atom, from free atoms. The elements' own are Re 7.39, Si 4.67.", "Magnetism: no moments. No lower state came from starting with parallel spins.", "Band gap (r²SCAN): none, so it is a metal. The density of states at the Fermi level, averaged over about 0.1 eV, is 0.62 per eV per atom."]}, "run_times": {"this_calculation": ["VASP, r²SCAN single point, 4 runs (8 atoms): from 40 s (250 k-points, light settings) to 77 s (250 k-points, spin-polarised, light settings) on 16 vCPUs (Intel Xeon), summing to 3.4 min.", "The learned potential PET-OMat, finite-difference Hessian to precondition DFT's relaxation (8 atoms): 8 s on 4 vCPUs (Intel Xeon).", "VASP, r²SCAN relaxation (8 atoms, 250 k-points, 2 steps): 57 s on 16 vCPUs (Intel Xeon).", "VASP, r²SCAN single point with band energies (8 atoms, 432 k-points, bands at 69 k-points): 61 s on 16 vCPUs (Intel Xeon).", "Together these used 86 vCPU-minutes."]}}